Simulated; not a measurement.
{"step": "Al(CH3)2Cl2* → Al(CH3)Cl2* + CH3*", "face": "θ-CuAl₂(101)", "about": "Part of a network of reactions for the thermal atomic layer deposition of CuAl2 on itself. The slab was cut from the crystal at rev-vdW-DF2's lattice (a = 6.044, c = 4.870 Å), and is 6.3 Å thick, with its lowest 42% of atoms held and Al and Cu outermost. In rev-vdW-DF2 its surface energy is 20% above that of the lowest face that was tried, (001), at chemical potentials midway between those of the film's equilibria with its two neighbouring solids. In rev-vdW-DF2's tests of this slab with Cl, CO and an adatom, a finer k-mesh than the energies' moved an energy of adsorption by up to 0.03 eV (2.5%), a wider cell (where the site was the same) by 0.01 eV (1.1%), and more held layers by 0.11 eV (10.4%), where the percentages are of those energies' mean size. By rev-vdW-DF2's static energies this ending would take up more Al even at the film's Al-poor limit, so a lone fragment here binds to a face that would probably be partly covered. The film is taken to be this form of the crystal, though it may grow in another, or be amorphous.", "method": "Plane-wave PAW DFT in our DFT code. rev-vdW-DF2 made the structures and vibrations, from starts that learned potentials proposed, and r²SCAN+rVV10, optB88-vdW and RPBE are single points on those structures. optB88-vdW is close kin to rev-vdW-DF2, so their agreement shows little, and RPBE has no dispersion, so it binds large fragments too weakly. A star marks what is adsorbed. Each fragment is alone in its cell on a clean face, where a film that grows is crowded and rough. Energies are electronic, with no zero-point energy unless they say so. The slab is Al48Cu24, with its lowest 30 atoms held, in a cell of 1.41 nm² by 25 Å, with a dipole correction. Its k-mesh is 2×2 shifted for structures and 3×3 shifted for energies, which are extrapolated from a Gaussian smearing of 0.2 eV. Each energy had a search for lower electronic states. rev-vdW-DF2's also tested for a magnet, and the other methods have spin only where it found one. Wavenumbers are with the slab held still, so by the reduced mass the stretch of a bond to one of its atoms is too low, by up to about half where that atom is much the lighter. Reactants and products are each at their lowest found, and apart, from runs that aren't among those timed here. Atoms count as bonded within 1.22 times the sum of their covalent radii plus 0.1 Å, and hollows of different stacking aren't told apart.", "search": "The learned potential PET-MAD began 18 scans and 40 guesses with the bonds half made, and refined the lowest, which it also tried at 24 other places. Another learned potential climbed from 32 copies of the lowest tops. DFT tried 3 of the lowest paths, and a lower one may exist. Moves between sites and conformers are taken to be faster than the step. One calculator jumped between all these structures, which is the likely cause of any warning on its trajectory's energy.", "known_errors": ["Against 15 barriers of small molecules on Ru, Rh, Ir and NiAl, derived from measurements (three are those of functionals that match molecular beams, one of them RPBE), the mean absolute error was 0.41 eV (46% of the mean size) in rev-vdW-DF2, 0.50 (55%) in r²SCAN+rVV10, 0.35 (39%) in optB88-vdW and 0.16 (18%) in RPBE. On average rev-vdW-DF2 put the 7 from the gas 0.56 eV (77%) too low, the 5 splittings on the surface 0.29 eV (31%) too low and the 3 recombinations 0.28 eV (22%) too high. In rev-vdW-DF2, 29 differences between them of over 0.2 eV (0.87 on average) were 58% off, and 86% had the right sign. So rev-vdW-DF2 missed our pass mark (0.2 eV and 25%, with differences under 50% off and 85% right in sign). RPBE met it. Trends between faces are barely tested. No measured case had a halogen, a precursor or a large ligand, or was on Mo or a silicide.", "In all 26 whole reactions that were checked against tabulated enthalpies (of metal halides, carbonyls and RuO₄), all four methods put the way from the gaseous precursor to the film too far uphill, by a mean 1.6 to 1.9 eV a molecule (47% to 57% of the mean size). Their spread doesn't show this error, and how it's shared among the steps is unknown.", "A random 162 steps were searched again on PET-MAD alone, about three times as hard and from another seed. In rev-vdW-DF2 its top was over 0.1 eV lower (about 14% of a typical barrier) in 24, and that much higher in 11. Only 10 of the lower ones were converged saddles that lead to the products, and those were at most 0.5 eV lower.", "As a test of the program alone, VASP made r²SCAN+rVV10 single points on the same structures for 1099 steps of smaller fragments without spin. Its barriers differed from our DFT code's by a mean 0.004 eV (0.6% of their mean size), and by at most 0.03."], "outcome": "The top is a saddle that was converged on DFT's forces, with a negative curvature along its mode. DFT relaxations from its two sides gave the structures before and after it. Those could stop at 0.05 eV/Å, so either may be a shelf and no true minimum. It's the highest point of a path of several stages, not all of which DFT followed. The reactants are still whole on both sides of this saddle, so it only changes how they're bound. This stage only stretches the bond past its limit, and the step then ends over a later saddle, 0.07 eV lower in rev-vdW-DF2.", "top_above_the_reactants_eV": {"rev-vdW-DF2": 0.73, "r²SCAN+rVV10": 0.62, "optB88-vdW": 0.77, "RPBE": 0.75, "range": "0.15 eV, 21% of their mean size (0.15 eV without RPBE)"}, "reaction_energy_eV": {"rev-vdW-DF2": -0.38, "r²SCAN+rVV10": -0.56, "optB88-vdW": -0.32, "RPBE": -0.24, "range": "0.32 eV, 85% of their mean size (0.24 eV without RPBE)", "signs": "agree"}, "rates": {"about": "By transition-state theory, at kT/h over the highest in free energy of the top and the two sides, with no tunnelling, diffusion or count of equivalent paths. Where two fragments meet, a constant is per site, and is to be multiplied by both coverages. The adsorbate's atoms vibrate harmonically on a rigid slab, with imaginary modes and those under 50 cm⁻¹ raised to that, which understates the entropy of what is loosely bound.", "°C": [200, 300, 400], "forward": {"rev-vdW-DF2_zero_point_change_to_the_top_eV": -0.01, "rev-vdW-DF2_prefactor_over_the_top_at_300_°C_per_s": "1.2e+12", "log10_rate_constant_per_s": {"rev-vdW-DF2": [4.5, 5.8, 6.8], "r²SCAN+rVV10": [5.6, 6.7, 7.5], "optB88-vdW": [4.0, 5.4, 6.4], "RPBE": [4.2, 5.6, 6.6], "range": [1.6, 1.3, 1.1], "range_without_RPBE": [1.6, 1.3, 1.1]}}, "backward": {"rev-vdW-DF2_zero_point_change_to_the_top_eV": 0.0, "rev-vdW-DF2_prefactor_over_the_top_at_300_°C_per_s": "2.3e+12", "log10_rate_constant_per_s": {"rev-vdW-DF2": [0.6, 2.6, 4.1], "r²SCAN+rVV10": [-0.3, 1.9, 3.5], "optB88-vdW": [0.7, 2.7, 4.2], "RPBE": [1.7, 3.6, 4.9], "range": [2.0, 1.7, 1.4], "range_without_RPBE": [1.0, 0.8, 0.7]}}}, "in_rev-vdW-DF2": {"apart": {"Al(CH3)2Cl2*": "Cl to 1 Al (×2)", "Al(CH3)Cl2*": "Al to 1 Al and 1 Cu; Cl to 1 Al (×2)", "CH3*": "C to 1 Al"}, "along_the_path": {"before": {"eV_against_the_top_on_the_structures_mesh": -0.67, "parting_Al1–C2_Å": 1.95, "bonded": "Cl to 1 Al; Cl to 1 Al and 1 Cu"}, "top": {"eV_against_the_top_on_the_structures_mesh": 0.0, "parting_Al1–C2_Å": 2.11, "bonded": "C to 1 Al; Cl to 1 Cu"}, "after": {"eV_against_the_top_on_the_structures_mesh": -0.14, "parting_Al1–C2_Å": 2.6, "bonded": "C to 1 Al"}}, "at_the_top": {"bonds_to_the_slab_Å": {"C2–Al(s)": [2.2], "Cl11–Cu(s)": [2.6]}, "own_bonds_Å": {"Al1–C2": 2.11, "Al1–C6": 1.94, "Al1–Cl10": 2.15, "Al1–Cl11": 2.28}, "bader_charge_e": -0.76, "bader_charges_e": {"Al1": 2.31, "C2": -0.92, "C6": -0.72, "Cl10": -0.83, "Cl11": -0.78}, "work_function_eV": {"clean": 4.6, "with_it": 4.64}, "d_band_centre_of_the_bonded_atoms_when_clean_eV": -3.3, "largest_move_of_a_slab_atom_Å": 0.23, "wavenumbers_cm-1": "217i 17 24 44 53 90 102 103 137 149 193 202 269 303 329 435 539 652 663 673 821 944 1188 1261 1335 1401 1404 2880 2939 3015 3017 3059 3132", "structure_Å": "Al1 0.00 0.00 3.39; C2 0.68 -1.44 2.01; H3 0.95 -0.53 1.45; H4 -0.35 -1.84 2.01; H5 1.49 -2.08 2.37; C6 -0.48 -0.66 5.16; H7 -1.12 -1.55 5.10; H8 0.41 -0.92 5.74; H9 -1.03 0.11 5.73; Cl10 1.32 1.68 3.19; Cl11 -1.87 0.49 2.18; Al(s) 0.32 -1.85 -0.12; Cu(s) -1.32 0.05 -0.33"}}, "run_times": ["a search for a fragment's poses with the learned potential PET-MAD (83 atoms): 858 s on 16 vCPUs (Intel Xeon).", "a search for a step's saddles with the learned potential PET-MAD (83 atoms): 1,326 s on 16 vCPUs (AMD EPYC).", "rev-vdW-DF2 search for a saddle and its ends in our DFT code, with the learned potential PET-MAD choosing the steps, 4 runs (83 atoms): 385 to 1,920 s each on 16 vCPUs (AMD EPYC, Intel Xeon).", "rev-vdW-DF2 relaxation of a slab in our DFT code (72 atoms): 53 s on 16 vCPUs (Intel Xeon).", "rev-vdW-DF2 single point on a slab in our DFT code, with a search for lower electronic states, 3 runs (72 to 83 atoms): 18 to 295 s each on 16 vCPUs (AMD EPYC, Intel Xeon).", "r²SCAN+rVV10 single point on a slab in our DFT code, with a search for lower electronic states, 2 runs (72 to 83 atoms): 145 to 322 s each on 16 vCPUs (AMD EPYC, Intel Xeon).", "optB88-vdW single point on a slab in our DFT code, with a search for lower electronic states, 2 runs (72 to 83 atoms): 32 to 70 s each on 16 vCPUs (Intel Xeon).", "RPBE single point on a slab in our DFT code, with a search for lower electronic states, 2 runs (72 to 83 atoms): 27 to 74 s each on 16 vCPUs (AMD EPYC).", "searches for saddles and their ends with a learned potential, and not DFT (83 atoms): 16 s on one shared H100.", "rev-vdW-DF2 relaxation of a held top in our DFT code, with the learned potential PET-MAD choosing the steps (83 atoms): 129 s on 16 vCPUs (Intel Xeon).", "rev-vdW-DF2 force constants of an adsorbate by finite differences in our DFT code, 2 runs (83 atoms): 443 to 540 s each on 16 vCPUs (AMD EPYC)."]}